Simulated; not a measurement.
{"formula": "Ba2BiScO6", "space_group": "Fm-3m", "property": "infrared spectrum", "method": {"name": "r²SCAN, from the harmonic vibrations at Γ and the Born charges", "program": "dft", "known_error": "In our tests of r²SCAN on 200 measured infrared and Raman lines of 41 crystals, half of the frequencies were within 1.6% and nine in ten within 7%, soft ones worst, but no intensity was compared with a measurement."}, "notes": ["By symmetry, the optical modes are A1g + Eg + 2T2g, seen in Raman spectra alone; 4T1u, seen in infrared spectra alone; and T1g + T2u, seen in neither.", "Only a few kinds of bond are examined in naming a mode's motion, so it may also stretch others.", "The lines are at their harmonic, transverse frequencies. Stability away from Γ wasn't calculated. Intensities are areas, averaged over directions and for a mole of the formula as it's written. A relative one has the largest as 100, and is null where symmetry forbids the line. Only the main shares of the kinetic energy are given.", "The values leave out spin–orbit coupling.", "The remaining notes are on the crystal's structure and ground state.", "The gap in r²SCAN is typically 20 to 30% too narrow, by our tests."], "structure": {"cell": {"a": 8.383}, "sites": [["Ba", "8c", 0.25, 0.25, 0.25], ["Bi", "4a", 0, 0, 0], ["Sc", "4b", 0.5, 0.5, 0.5], ["O", "24e", 0.2499, 0, 0]], "relaxed_in": "r²SCAN", "starting_structure": "a calculated one, made by putting other elements into a structure from the Materials Project or the Crystallography Open Database and relaxing it with the learned potential PET-OMat"}, "values": {"infrared_active_lines": 4, "strongest_line_cm-1": 231, "its_intensity_km_per_mol": 4892, "total_intensity_km_per_mol": 10070, "highest_polar_longitudinal_frequency_cm-1": 672, "lines": [{"frequency_cm-1": 35, "symmetry": "T1g", "relative_intensity": null, "raman_active": false, "kinetic_energy": "O 100%"}, {"frequency_cm-1": 105, "symmetry": "T2g", "relative_intensity": null, "raman_active": true, "kinetic_energy": "Ba 99%"}, {"frequency_cm-1": 112, "symmetry": "T1u", "relative_intensity": 22, "raman_active": false, "kinetic_energy": "Ba 55%, Bi 25%, O 19%"}, {"frequency_cm-1": 212, "symmetry": "T2u", "relative_intensity": null, "raman_active": false, "kinetic_energy": "O 100%"}, {"frequency_cm-1": 231, "symmetry": "T1u", "relative_intensity": 100, "raman_active": false, "kinetic_energy": "O 69%, Bi 21%"}, {"frequency_cm-1": 301, "symmetry": "T1u", "relative_intensity": 7, "raman_active": false, "kinetic_energy": "Sc 81%, Bi 18%"}, {"frequency_cm-1": 338, "symmetry": "T2g", "relative_intensity": null, "raman_active": true, "kinetic_energy": "O 99%"}, {"frequency_cm-1": 498, "symmetry": "Eg", "relative_intensity": null, "raman_active": true, "kinetic_energy": "O 100%", "motion": "stretches Bi–O and Sc–O"}, {"frequency_cm-1": 549, "symmetry": "T1u", "relative_intensity": 77, "raman_active": false, "kinetic_energy": "O 96%", "motion": "stretches Bi–O and Sc–O"}, {"frequency_cm-1": 713, "symmetry": "A1g", "relative_intensity": null, "raman_active": true, "kinetic_energy": "O 100%", "motion": "stretches Bi–O and Sc–O"}]}, "ground_state": {"method": "r²SCAN", "program": "dft", "energy_above_hull_meV_per_atom": 0, "magnetic_order": "none"}, "notes_on_the_results": {"notes": ["The Born charges, as means over directions and each element's atoms, are 2.72 for Ba, 5.04 for Bi, 4.80 for Sc and −2.55 for O. A line's dipole needn't follow from the mean Born charges, since their principal values run from −3.75 to −1.94 for O. A flat surface's strongest phonon polariton, at which the permittivity is −1, lies at 647 cm⁻¹, and most of its motion is that of lines of higher frequency than the one at 231 cm⁻¹.", "The remaining notes are on the crystal's structure and ground state.", "The crystal's relaxation began in space group R-3 with 10 atoms in the primitive cell, and ended within 0.03 Å of the higher symmetry of space group Fm-3m."]}, "run_times": {"this_property": ["r²SCAN DFPT Γ-point phonons, permittivity and Born charges with their ground state (10 atoms, 5×5×5 k-mesh, further k-points of its own for the field's response): 19 s on 16 vCPUs (AMD EPYC)."]}}